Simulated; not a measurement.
{"formula": "CsPu3F9", "space_group": "Amm2", "property": "refractive index and optical absorption", "method": {"name": "r²SCAN by independent particles, moved to HSE06's gap, without excitons, local fields, phonons or spin–orbit coupling", "program": "dft", "known_error": "We have no test on magnets, and in our tests on 54 other crystals with direct gaps over 1.2 eV, it missed the refractive index measured below the gap by 3% on average."}, "notes": ["Spin–orbit coupling, which is left out, splits a partly filled f shell, and may change the gap and this spectrum markedly.", "The onsets share the error of HSE06's gap. We have no test on such magnets, and in our tests on four magnetic dioxides of actinides HSE06 missed the measured gap by 0.3 eV on average.", "Coordinates of k are in the reciprocal axes of the conventional cell.", "The remaining notes are on the crystal's structure and ground state.", "A partly filled 5f shell has several states in r²SCAN, and a calculation can end in one that is up to 0.1 eV per atom above the lowest, with another gap and another ranking of the magnetic orders. An order of the 5f electrons can distort a crystal far more here than it really does: in our tests it strained a cubic one by 3.5%.", "r²SCAN puts the filled 5f levels of plutonium too high and the empty ones too low, so the real gap may be much wider than r²SCAN's, as it was by 1.5 to 2 eV in our tests of three dioxides.", "r²SCAN can choose the wrong magnetic order, or give one to a crystal that really has none."], "caution": "Some of these results are doubtful; see the notes after them.", "structure": {"cell": {"a": 4.575, "b": 8.543, "c": 14.791}, "sites": [["Cs", "2a", 0, 0, 0], ["Pu", "2b", 0.5, 0, 0.4641], ["Pu", "4e", 0.5, 0.2338, 0.6977], ["F", "2a", 0, 0, 0.4637], ["F", "2b", 0.5, 0, 0.1562], ["F", "2b", 0.5, 0, 0.7772], ["F", "4d", 0, 0.244, 0.1858], ["F", "4e", 0.5, 0.1777, 0.3451], ["F", "4e", 0.5, 0.244, 0.5377]], "relaxed_in": "r²SCAN", "starting_structure": "a calculated one from the Alexandria database"}, "values": {"refractive_index_at_long_wavelengths": 1.74, "electronic_permittivity": 3.03, "refractive_index_at_589_nm": 0.97, "refractive_index_at_589_nm_by_polarisation": {"along a": 1.74, "along b": 0.56, "along c": 0.61}, "birefringence_at_long_wavelengths": 0.203, "birefringence_at_589_nm": 1.182, "abbe_number": null, "onset_of_direct_absorption_at_1_per_μm_eV": 1.7, "onset_above_band_gap_eV": 0.54, "onset_of_direct_absorption_at_10_per_μm_eV": 1.74, "direct_absorption_at_589_nm_per_μm": 13, "efficiency_of_an_ideal_solar_cell_0.5_μm_thick_by_direct_absorption_percent": 17.4}, "ground_state": {"method": "r²SCAN", "program": "dft", "energy_above_hull_meV_per_atom": 118, "magnetic_order": "ferromagnetic", "kind_of_order_is_decided_in_this_method": false}, "notes_on_the_results": {"notes": ["Every transition is moved up by 1.07 eV, which makes the least direct gap 1.70 eV, as in HSE06. The band gap in HSE06 is 1.16 eV, and without a phonon or the flip of a spin nothing is absorbed between the two.", "The transition across r²SCAN's least direct gap, at a point near k = (0.49, 0.65, 0), is weak: its Kane energy 2|p|²/m is 0.18 eV, as a mean over polarisations (0.01 along a, 0.35 along b and 0.18 along c). That is summed over the 2 transitions within about 0.03 eV of the lowest. No transition at that point up to 3.0 eV higher has a mean Kane energy of 1 eV. But absorption is strong just above that gap, so the transition across the least direct gap doesn't describe the edge.", "The polarisations' onsets lie close together: their spread, from where one reaches 1 per μm to where all do, is 0.05 eV.", "Up to 9 eV, the mean ε₂, smoothed by 0.1 eV, has 5 peaks, of which the lowest in energy and the most prominent are 3.6 at 1.9 eV, 0.55 at 3.0 eV, 0.88 at 4.0 eV and 1.5 at 5.9 eV.", "Light of 589 nm lies above the direct gap, so the index there is the real part of a complex one, which we haven't tested and which can change fast with the wavelength. The mean index doesn't rise from 656 nm to 486, where it is 2.07 and 1.45, so it has no Abbe number.", "The mean indices, the absorption, its onsets and the efficiency are from n and k averaged over the three principal polarisations, whose permittivities are the eigenvalues of the complex tensor. The electronic permittivity is the mean of those eigenvalues in the static limit, and so needn't be the mean index squared. At 589 nm the three polarisations have indices of 0.56, 0.61 and 1.74, and coefficients 4πk/λ of 16, 23 and 0.18 per μm. Where the polarisations differ much, a real film or powder can be far from their mean, depending on its grains' size and orientation. Strong transitions at lower photon energies push at least one polarisation's ε₁ near or below zero there. Local fields and those transitions' lifetimes would move and weaken that resonance, so the values at this wavelength are only rough.", "Sunlight (AM1.5G) offers 41.7 mA/cm² above the band gap of 1.16 eV, of which a film 500 nm thick on a mirror, with no reflection at its front, absorbs 22.1 by direct transitions. With only the radiative loss of a perfect absorber with that gap, a film's efficiency would be 17.4%. That is as uncertain as the absorption near the edge.", "The shift exceeds the gap that it corrects, so the strength of the absorption near the edge is uncertain. Where that absorption is strong, the index is uncertain too, even at long wavelengths. In a magnet one shift for all transitions is crude, and those within an ion's own shell, which colour many such crystals, are missing. With Pu, spin–orbit coupling could lower the edge by anything from almost nothing to about 1.2 eV, and no value from this spectrum is corrected for that. If p, d or f levels of Pu form a band edge, spin–orbit coupling mixes them, which can brighten a weak or forbidden transition, though not one that parity forbids. r²SCAN misplaces the f levels of Pu, so the transitions from or to them are unreliable.", "The remaining notes are on the crystal's structure and ground state.", "The crystal's relaxation began in space group P6/mmm with 13 atoms in the primitive cell, and didn't keep that symmetry.", "The ground state's moments on plutonium are the spins alone, without the orbital moments that spin–orbit coupling brings. The real moments on plutonium, and their order, may be quite different, or they may vanish.", "The magnetic order is undecided, since the lowest states are too close to rank with confidence.", "The gap depends on the order: in r²SCAN and on the same k-points, another state, with opposed spins and no net moment, has a gap that is 0.15 eV wider."]}, "run_times": {"this_property": ["HSE06 single point with band energies, 2 runs (13 atoms, 45 k-points, bands at 9 k-points, spin-polarised): 7.6 to 12 min each on 16 vCPUs (Intel Xeon).", "PBEsol+U single point, 2 runs (13 atoms, 12 k-points, spin-polarised): 12 to 20 s each on 4 vCPUs (AMD EPYC).", "PBEsol+U search for the lowest filling of the orbitals (13 atoms, 12 k-points, spin-polarised, light settings): 38 s on 4 vCPUs (AMD EPYC).", "r²SCAN single point with independent-particle optics, 2 runs (13 atoms, 144 k-points, spin-polarised): 1.9 min (1 k-point for the optics, 56 empty bands) and 10 min (91 empty bands, k·p interpolation between the k-points) on 16 vCPUs (Intel Xeon).", "Together these used 8.4 vCPU-hours."]}}